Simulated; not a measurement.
{"formula": "C6H8N4S", "space_group": "C2/c", "property": "band gap", "method": {"name": "HSE06, without phonons or spin–orbit coupling, but for the values that name the coupling", "program": "dft", "known_error": ""}, "notes": ["HSE06's band edges were sought on its k-mesh, at points where the ground state's bands lie at or near their edges, and where its own levels pointed to a narrower gap. So a place that symmetry doesn't fix is usually taken from those bands, and is only rough.", "Coordinates of k are in the reciprocal axes of the conventional cell."], "values": {"band_gap_eV": 3.9, "gap_type": "indirect, but nearly direct", "valence_top_at": "near k = (0, 0.57, 0)", "conduction_bottom_at": "near k = (0.57, 0, −0.53)", "least_direct_gap_eV": 3.93, "least_direct_gap_at": "near k = (0.57, 0, −0.53)", "band_gap_with_spin_orbit_eV": 3.9}, "structure": {"cell": {"a": 15.159, "b": 10.052, "c": 11.026, "beta": 122.38}, "sites": [["C", "8f", 0.0952, 0.1331, 0.0145], ["C", "8f", 0.1118, 0.0158, 0.9644], ["C", "8f", 0.1235, 0.2599, 0.866], ["C", "8f", 0.1268, 0.4922, 0.3618], ["C", "8f", 0.1379, 0.0237, 0.8611], ["C", "8f", 0.1444, 0.1467, 0.8111], ["H", "8f", 0.0469, 0.3154, 0.4708], ["H", "8f", 0.0768, 0.1325, 0.0971], ["H", "8f", 0.107, 0.0788, 0.507], ["H", "8f", 0.1095, 0.4334, 0.0204], ["H", "8f", 0.1353, 0.3819, 0.7254], ["H", "8f", 0.1543, 0.0663, 0.3226], ["H", "8f", 0.1719, 0.3017, 0.5325], ["H", "8f", 0.1688, 0.1569, 0.7354], ["N", "8f", 0.0999, 0.2533, 0.9663], ["N", "8f", 0.1144, 0.4819, 0.4725], ["N", "8f", 0.1179, 0.3598, 0.5363], ["N", "8f", 0.1289, 0.3834, 0.8139], ["S", "8f", 0.1441, 0.3592, 0.2826]], "relaxed_in": "r²SCAN+rVV10", "starting_structure": "a measured one from the Crystallography Open Database"}, "ground_state": {"method": "r²SCAN+rVV10", "program": "dft", "energy_above_hull_meV_per_atom": 194, "band_gap_eV": 3.07, "magnetic_order": "none"}, "notes_on_the_results": {"notes": ["Spin–orbit coupling doesn't change the gap in r²SCAN on this structure, and so is taken not to change HSE06's.", "The remaining notes are on the crystal's structure and ground state.", "Its volume ends 6% smaller than in the measured structure from which it began. The calculation leaves out thermal and zero-point expansion."]}, "run_times": {"this_property": ["HSE06 single point with band energies (76 atoms, 8 k-points, bands at 5 k-points): 34 s on 32 vCPUs (AMD EPYC).", "r²SCAN single point, 2 runs (76 atoms): 20 s (16 k-points) and 63 s (60 k-points) on 4 vCPUs (Intel Xeon 6975P-C).", "r²SCAN single point with band energies (76 atoms, 16 k-points, bands at 47 k-points): 25 s on 16 vCPUs (AMD EPYC).", "r²SCAN single point with band energies (76 atoms, 16 k-points, bands at 39 k-points): 3 s on one H100 GPU.", "r²SCAN+SOC single point with band energies (76 atoms, 16 k-points, with a search for the band edges over many further k-points): 47 s on 16 vCPUs (Intel Xeon).", "Together these used 43 vCPU-minutes and 3 s of an H100.", "Of these, the runs added for a study of the band edges with spin–orbit coupling (methods run: r²SCAN, r²SCAN+SOC) used 25 vCPU-minutes and 3 s of an H100.", "A calculation may also rest on runs that weren't added for it."]}}